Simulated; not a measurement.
{"formula": "VCrMn2", "space_group": "P4/mmm", "property": "relaxed structure and formation energy", "method": {"name": "r²SCAN", "program": "dft", "known_error": "On magnetic metals in our tests, it missed measured formation enthalpies by 0.08 eV per atom and volumes by 2% on average. Its competing phases and elements may have used any of our builds. Put on one zero, their energies agreed within 0.13 meV per atom in nine of ten, but about one magnetic run in fifty ended in another state."}, "notes": ["A learned potential took the relaxation's first steps, and DFT finished it. No distortion of lower symmetry was looked for, except any that an order of spins or orbitals brings, so the crystal may be unstable against one.", "The hull is built from a list of measured and predicted phases of these elements, in the same method. Most of those were relaxed by a learned potential and then loosely by DFT, which in a few left the potential's cell as it was.", "In our tests the cohesive energies of 22 transition metals missed by 0.4 eV per atom on average, and a compound carries its elements' errors in proportion.", "The states at the Fermi level are averaged over about 0.1 eV.", "The formation energy is relative to bcc V, antiferromagnetic bcc Cr and antiferromagnetic δ-Mn (lower in r²SCAN than its usual form).", "Our list of phases has no other structure of this formula, so none was compared.", "r²SCAN puts the magnetic metals Cr, Fe and Co too low in energy beside many of their compounds, so one that has been made can seem unstable, most of all where that element is among its competing phases. In our tests, the formation energies of CoSb, Co₂P, Zr₂Co, HfCo₂, FeGe, FeSi and Cr₃Si lay about 0.1 to 0.2 eV per atom above measured ones, but those of Pt's alloys with Cr or Fe (CrPt₃, FePt, FePt₃ and Fe₃Pt) lay about as far below.", "r²SCAN can give a metal moments that are too large, or that the real one lacks, and can choose the wrong order.", "r²SCAN's large moments on Mn made several metals' volumes over 5% too large in our tests."], "structure": {"cell": {"a": 3.024, "c": 6.053}, "sites": [["V", "1a", 0, 0, 0], ["Cr", "1b", 0, 0, 0.5], ["Mn", "2h", 0.5, 0.5, 0.2449]], "relaxed_in": "r²SCAN", "before_relaxation": {"source": "a calculated one from the Alexandria database", "space_group": "P4/mmm", "cell": {"a": 2.842, "c": 5.706}, "sites": [["V", "1a", 0, 0, 0], ["Cr", "1b", 0, 0, 0.5], ["Mn", "2h", 0.5, 0.5, 0.2522]]}}, "values": {"formation_energy_eV_per_atom": -0.133, "energy_above_hull_meV_per_atom": 0, "cohesive_energy_eV_per_atom": 3.79, "band_gap_eV": 0.0, "states_at_fermi_level_per_eV_per_atom": 0.34, "unenhanced_sommerfeld_coefficient_mJ_per_K2_per_mol_of_atoms": 0.8, "density_g_per_cm3": 6.39, "volume_Å3_per_atom": 13.84, "magnetic_order": "ferrimagnetic", "kind_of_order_is_decided_in_this_method": true, "net_moment_μB_per_formula_unit": 0.96, "dimensions_of_bonding": 3, "is_polar": false, "nearest_neighbours_Å": {"V–Mn": 2.6, "Cr–Mn": 2.64}, "neighbours": {"V": "8 Mn at 2.60 Å, 4 V at 3.02 Å and 2 Cr at 3.03 Å", "Cr": "8 Mn at 2.64 Å, 4 Cr at 3.02 Å and 2 V at 3.03 Å", "Mn": "4 V at 2.60 Å, 4 Cr at 2.64 Å and 6 Mn (1 at 2.97, 4 at 3.02 and 1 at 3.09 Å)"}, "lowest_mixture_of_other_formulas": [{"formula": "VMn2", "space_group": "I4/mmm", "share_of_atoms": 0.75, "formation_energy_eV_per_atom": -0.161, "structure_is_by_analogy": true}, {"formula": "Cr", "share_of_atoms": 0.25}], "energy_above_that_mixture_meV_per_atom": -12}, "run_times": {"relaxation_and_ground_state": ["The learned potential PET-OMat, first guess at the structure, which DFT may not use (4 atoms): 8 s on 4 vCPUs (AMD EPYC).", "r²SCAN single point (4 atoms, 192 k-points, spin-polarised): 17 s on 4 vCPUs (Intel Xeon).", "r²SCAN relaxation, 2 runs (4 atoms, spin-polarised): 21 s (648 k-points, 4 steps) and 27 s (810 k-points, 7 steps) on 4 vCPUs (Intel Xeon).", "r²SCAN relaxation, 3 runs (spin-polarised): from 20 s (4 atoms, 3,872 k-points, 5 steps) to 51 s (8 atoms, 350 k-points, 14 steps) on 16 vCPUs (Intel Xeon), summing to 94 s.", "r²SCAN single point, 18 runs (spin-polarised, light settings): from 7 s (8 atoms, 392 k-points) to 41 s (8 atoms, 400 k-points) on 4 vCPUs, summing to 5.6 min.", "r²SCAN single point, 5 runs (8 atoms, spin-polarised): from 11 s (400 k-points, light settings) to 26 s (768 k-points) on 16 vCPUs (Intel Xeon), summing to 84 s.", "r²SCAN single point with band energies (4 atoms, 3,872 k-points, bands at 337 k-points, spin-polarised): 14 s on 16 vCPUs (Intel Xeon).", "Together these used 78 vCPU-minutes."]}}